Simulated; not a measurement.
{"film": "amorphous In–Ga–Zn oxide (In:Ga:Zn = 1:1:2)", "defect": "one added H", "method": "Plane-wave PAW DFT in VASP 6.6.1, with the potentials In_d, Ga_d_GW, Zn, O and H, at 450 eV, in a periodic amorphous cell of about 72 metal atoms, made self-consistent at the one k-point (¼, ¼, ¼). Each run begins with a rough one in PBEsol, which in a charged cell gives a BRMIX warning, as it starts from neutral atoms. Every run is a single point at a structure that r²SCAN relaxed in our DFT code, in a cell that a learned potential had quenched. A defect's structure is a minimum from a search about one site. It needn't be the lowest there, nor its charge the stable one. The cell has one defect for about 100 O, and a uniform background cancels any charge. Its O are matched to the perfect film's by the least movement, which also names any vacant site, and a distance from the defect is from the nearest of that site and its H. The O K edge is the absorption of X-rays by one O's 1s electron, in the dipole approximation, as the mean of three polarisations. The cell is made self-consistent, without spin, with a whole 1s electron or half of one taken from that O and from the cell, in the meta-GGA r²SCAN or LAK. With that density held, the empty levels are found at four special k-points. A line's energy is its level, plus the cost in total energy of the whole hole in the same functional, plus one constant for each method, which puts crystalline ZnO's highest peak at 537.6 eV, the median of seven published spectra, which span 1.1 eV. Lines are Gaussians, 1 eV wide at half height, and there are no vibrations or excitations of a second electron. Everything is for 528 to 548 eV. The edge is where the cross-section first reaches 0.25 Mb, the mean energy is weighted by it, and a peak is a maximum that stands out by 3% of the highest. An initial-state shift is the depth of r²SCAN's 1s level with no hole, less the mean in the perfect cell. For that, the levels of the half of the atoms that lie furthest from the defect are aligned with the perfect cell's. The O is the hydroxyl's, or at a vacancy the one within 4 Å whose level the vacancy changes most, up or down. It's compared with the O at the same site of the perfect film. A film's spectrum would be the mean over all its O. The initial-state shifts aren't corrected for the charged defect's periodic images or background. In, Ga and Zn count as bonded to O within 2.65, 2.35 and 2.5 Å, and to H within 2.45, 2.2 and 2.25, and H to O within 1.3.", "film's_making": "The film is modelled by 8 cubic, periodic and stoichiometric cells of 162 atoms, with no surface and no hydrogen of their own. A learned potential cooled each from a melt, at 30 K/ps from 1,900 to 700 K, at no pressure. Most compositions were cooled more slowly, but those like this one then tend to crystallise. r²SCAN relaxed the cells to zero pressure, though a cube keeps a shear stress of about 1 GPa, and aged them: it put a vacancy (neutral, and +2) or a proton at each O, or a hydride beside each metal atom, relaxed, undid that and relaxed again, and kept any form that was over 0.04 eV lower with no O–O or metal–metal bond. A wider search can still find lower ones. A sputtered or ALD film isn't made so, and its structure may differ.", "known_errors": "At three sites in r²SCAN with a whole hole, a 3×3×3 mesh in place of the four k-points changed the cross-section by 1% on average, and moved the edge and peaks by at most 0.1 eV, though a faint peak can come or go. No larger cell was tried, and no second code has repeated a spectrum.", "lab_check": "Six measured peaks of crystalline β-Ga₂O₃, In₂O₃ and Mg(OH)₂ were compared with our nearest ones. On the scale that we had fixed beforehand, from the highest peaks of ZnO and MgO, r²SCAN's with a whole hole were 1.0 eV off on average, or 30% of the peaks' spacing, which misses our bar of 15%. That matched different peaks of MgO, so after seeing the spectra we set the scale here on ZnO alone. On it the miss is 0.5 eV (15%) with a whole hole in either functional, which is no fresh test. Half a hole does as well on the oxides, but gives no separate first peak in the hydroxide. The heights weren't checked, and we found no measured spectrum of a film like these or of a defect.", "series": "O K edges: added H atoms in amorphous In–Ga–Zn oxide (In:Ga:Zn = 1:1:2)", "cell": {"name": "cell 3, site 122", "atoms_with_no_defect": "In18 Ga18 Zn36 O90", "side_Å": 12.61, "film's_density_g/cm³": 5.67}, "charge": "+1", "hydrogen_is": "a hydroxyl", "atoms_within_4_Å_of_the_defect_or_described_below,_by_their_numbers_in_this_cell,_xyz_in_Å": "H 162: 0.00 0.00 0.00; O 112: -0.12 0.84 -0.47; O 150: -2.07 -0.80 0.37; Ga 31: -1.72 1.34 0.56; Zn 68: -0.29 -0.08 -2.35; Zn 46: 1.64 1.91 0.32; Zn 55: 1.48 -1.37 1.64; O 141: 1.73 0.63 1.84; O 79: -0.39 -1.93 -1.82; O 122: -1.22 0.85 2.33; O 156: 0.52 -2.84 0.90; In 17: -1.39 -2.73 -0.12; O 157: 3.13 1.09 -0.69; Zn 62: 0.50 0.85 3.28; O 138: 1.50 -0.41 -3.16; Zn 67: 2.32 1.22 -2.48; In 15: -2.64 -0.74 2.42; O 155: -1.68 3.20 0.72; O 74: 0.72 2.48 -2.67; O 80: -2.20 2.57 -1.96; O 73: 0.70 -1.25 3.65; O 94: -3.64 1.34 0.75; O 97: 3.46 -1.22 1.49", "O": "atom 112", "is": "a hydroxyl's O", "neighbours_(and_how_many_O_each_metal_has)": "Ga at 1.97 Å (5 O), Zn at 2.10 Å (4 O), Zn at 2.21 Å (4 O); H at 0.971 Å", "from_the_defect_Å": 0.97, "in_the_perfect_film": "Ga at 1.84 Å (5 O), Zn at 1.91 Å (4 O), Zn at 1.97 Å (4 O)", "moved_from_there_Å": 0.09, "initial-state_shift_in_r²SCAN_eV": 1.44, "of_which_the_change_from_the_perfect_film_eV": 2.12, "absorption_in_the_perfect_film": {"cross-section_in_Mb_at_every_0.5_eV_from_528_eV": {"r²SCAN, whole hole": "0.00 0.00 0.00 0.00 0.01 0.02 0.06 0.12 0.22 0.40 0.66 0.99 1.19 1.06 0.78 0.64 0.61 0.62 0.71 0.73 0.66 0.62 0.62 0.62 0.62 0.62 0.59 0.58 0.54 0.45 0.36 0.32 0.31 0.34 0.40 0.41 0.41 0.41 0.39 0.39 0.40", "r²SCAN, half a hole": "0.00 0.00 0.00 0.01 0.03 0.05 0.09 0.14 0.22 0.36 0.57 0.88 1.07 1.01 0.86 0.79 0.78 0.86 0.90 0.80 0.72 0.73 0.74 0.74 0.76 0.77 0.78 0.77 0.69 0.56 0.45 0.38 0.38 0.44 0.47 0.48 0.47 0.45 0.45 0.47 0.44", "LAK, whole hole": "0.00 0.00 0.00 0.00 0.01 0.03 0.07 0.14 0.25 0.45 0.71 1.02 1.14 0.97 0.71 0.60 0.60 0.63 0.71 0.72 0.66 0.61 0.60 0.59 0.58 0.59 0.56 0.54 0.52 0.43 0.34 0.31 0.30 0.33 0.39 0.40 0.41 0.41 0.38 0.39 0.40"}, "peaks_in_eV_(and_Mb)": {"r²SCAN, whole hole": "534.0 (1.19), 537.3 (0.73)", "r²SCAN, half a hole": "534.1 (1.07), 536.9 (0.91), 541.0 (0.78), 545.7 (0.48)", "LAK, whole hole": "533.9 (1.14), 537.3 (0.73), 546.2 (0.41)"}, "edge_eV": {"r²SCAN, whole hole": 532.1, "r²SCAN, half a hole": 532.11, "LAK, whole hole": 532.0}, "mean_energy_eV": {"r²SCAN, whole hole": 538.75, "r²SCAN, half a hole": 539.03, "LAK, whole hole": 538.69}}, "absorption_with_the_defect": {"cross-section_in_Mb_at_every_0.5_eV_from_528_eV": {"r²SCAN, whole hole": "0.00 0.00 0.00 0.00 0.00 0.00 0.00 0.00 0.00 0.03 0.10 0.23 0.48 0.94 1.40 1.55 1.38 1.08 0.80 0.67 0.72 0.79 0.82 0.80 0.71 0.59 0.54 0.61 0.72 0.75 0.66 0.55 0.48 0.42 0.34 0.28 0.25 0.25 0.30 0.35 0.38", "r²SCAN, half a hole": "0.00 0.00 0.00 0.00 0.00 0.00 0.00 0.00 0.01 0.03 0.06 0.12 0.23 0.45 0.88 1.37 1.44 1.22 0.95 0.83 0.86 0.91 1.00 1.00 0.84 0.71 0.70 0.80 0.91 0.96 0.90 0.79 0.69 0.57 0.43 0.34 0.30 0.33 0.40 0.44 0.45", "LAK, whole hole": "0.00 0.00 0.00 0.00 0.00 0.00 0.00 0.00 0.00 0.03 0.13 0.28 0.54 0.98 1.37 1.46 1.33 1.06 0.80 0.67 0.69 0.77 0.79 0.77 0.70 0.60 0.54 0.58 0.68 0.71 0.64 0.53 0.46 0.42 0.36 0.29 0.24 0.24 0.28 0.34 0.37"}, "peaks_in_eV_(and_Mb)": {"r²SCAN, whole hole": "535.4 (1.55), 539.0 (0.82), 542.3 (0.76)", "r²SCAN, half a hole": "535.8 (1.47), 539.2 (1.02), 542.4 (0.96)", "LAK, whole hole": "535.4 (1.46), 538.9 (0.79), 542.4 (0.71)"}, "edge_eV": {"r²SCAN, whole hole": 533.56, "r²SCAN, half a hole": 534.05, "LAK, whole hole": 533.41}, "mean_energy_eV": {"r²SCAN, whole hole": 539.19, "r²SCAN, half a hole": 539.9, "LAK, whole hole": 539.13}}, "change_from_the_perfect_film_eV": {"edge": {"r²SCAN, whole hole": 1.46, "r²SCAN, half a hole": 1.94, "LAK, whole hole": 1.42}, "mean energy": {"r²SCAN, whole hole": 0.44, "r²SCAN, half a hole": 0.86, "LAK, whole hole": 0.44}}, "run_times": ["r²SCAN ground state, with core levels and field gradients, in VASP, 2 runs (162 to 163 atoms): 491 to 532 s each on 16 vCPUs (AMD EPYC, Intel Xeon).", "r²SCAN single point with a core hole, and its absorption at that density, in VASP, 2 runs (162 to 163 atoms): 1,801 to 2,458 s each on 16 vCPUs (AMD EPYC, Intel Xeon).", "r²SCAN single point with half a core hole, and its absorption at that density, in VASP, 2 runs (162 to 163 atoms): 1,610 to 2,099 s each on 16 vCPUs (AMD EPYC).", "LAK single point with a core hole, and its absorption at that density, in VASP, 2 runs (162 to 163 atoms): 1,523 to 3,376 s each on 16 vCPUs (AMD EPYC, Intel Xeon).", "LAK ground state, with core levels and field gradients, in VASP, 2 runs (162 to 163 atoms): 936 to 1,077 s each on 16 vCPUs (AMD EPYC)."]}